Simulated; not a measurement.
{"formula": "Tl5NpS4", "space_group": "C2/m", "property": "Bader charges", "method": {"name": "r²SCAN+rVV10, with Bader's analysis of the density", "program": "our DFT code", "known_error": "In our tests on over 100 crystals, our DFT code's and VASP's mean charges of an element differed by 0.01 e in the median, and by about 0.3 e at most, in perchlorates, where our DFT code's match a calculation with all the electrons."}, "notes": ["Sites are numbered by element in the order of the structure's list, and are given only where an element's atoms differ by 0.05 e or more.", "A Bader charge is not an oxidation state: in a salt it's usually smaller, and in an alloy it also counts how the atoms share the space.", "Our own script averages the atoms' charges, and gives any maximum of the density on a bond between two like atoms of a non-metal or metalloid to those atoms.", "Electrons between the atoms, as in an electride, count as an atom's unless the density has a maximum there.", "The values leave out spin–orbit coupling.", "The remaining notes are on the crystal's structure and ground state.", "A partly filled 5f shell has several states in r²SCAN, and a calculation can end in one that is up to 0.1 eV per atom above the lowest, with another gap and another ranking of the magnetic orders.", "The ground state's moments on neptunium are the spins alone, without the orbital moments that spin–orbit coupling brings. The real moments on neptunium, and their order, may be quite different, or they may vanish.", "r²SCAN puts the filled 5f levels of neptunium too high and the empty ones too low, which can close a gap, and then makes its magnetic order unreliable.", "r²SCAN+rVV10 can give a metal moments that are too large, or that the real one lacks, and can choose the wrong order."], "caution": "The crystal's structure or ground state is in some doubt; see the notes after the results.", "structure": {"cell": {"a": 18.075, "b": 4.116, "c": 8.323, "beta": 111.79}, "sites": [["Tl", "2a", 0, 0, 0], ["Tl", "4i", 0.303, 0, 0.1908], ["Tl", "4i", 0.3466, 0, 0.7117], ["Np", "2c", 0, 0, 0.5], ["S", "4i", 0.161, 0, 0.538], ["S", "4i", 0.468, 0, 0.2564]], "relaxed_in": "r²SCAN+rVV10", "starting_structure": "a calculated one from the Alexandria database"}, "values": {"mean_charges_e": {"Tl": 0.5, "Np": 1.89, "S": -1.09}, "charges_of_unlike_sites_e": {"Tl1": 0.53, "Tl2": 0.47, "Tl3": 0.5, "S1": -1.05, "S2": -1.14}, "mean_basin_volumes_Å3": {"Tl": 31.2, "Np": 20.6, "S": 27.7}}, "ground_state": {"method": "r²SCAN+rVV10", "program": "our DFT code", "energy_above_hull_meV_per_atom": 29, "magnetic_order": "ferromagnetic", "kind_of_order_is_decided_in_this_method": false}, "notes_on_the_results": {"notes": ["The remaining notes are on the crystal's structure and ground state.", "The magnetic order is undecided, since an order that lay near or below parallel spins in rougher runs has no final run on this structure.", "A distortion to a lower symmetry strains the crystal by up to 0.5% and shifts atoms by up to 0.01 Å, which is averaged out in the structure that is given.", "Spin–orbit coupling takes the ground state's density of states at the Fermi level from 0.19 to 0.23 per eV per atom."]}, "run_times": {"this_property": ["Our DFT code, r²SCAN+rVV10 single point with Bader charges (20 atoms, 288 k-points, spin-polarised): 16 min on 16 vCPUs (Intel Xeon)."]}}